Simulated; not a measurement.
{"material": "amorphous MgO on Ge", "family": "amorphous insulators on silicon, germanium and other cubic channels", "design": {"channel": "Ge", "host": "Mg", "guest": null, "share": 0.3, "nitrogen": 0}, "what": "one periodic stack of amorphous MgO and Ge(001), with two interfaces", "formula": "Mg80Ge88O96", "method": "A stack is periodic, with two abrupt interfaces on Ge(001), and has no native oxide, interlayer, hydrogen or fixed charge. The insulator has just enough extra anions to take the electrons of the faces' cut bonds. The insulator was melted and quenched between the faces by the learned potential PET-MAD, with every mass set to 25 u, under restraints that keep the channel whole, its back bonds free of anions, the anions apart and the film unpolarised. Then r²SCAN relaxed it for up to about eight steps at one k-point, with the channel's inner planes held, and lined up the two sides by the potentials at their atoms. The insulator's edges are medians over 6 cells of the glass alone, which PET-MAD quenched and r²SCAN relaxed. They are from PBE0 with 1/ε∞ of exact exchange, in one snapshot of PET-MAD's zero-point and 300 K vibrations. The channel's edges are HSE06's at r²SCAN's lattice, with the valence edge raised as spin–orbit coupling raises r²SCAN's. The code is our DFT code, but for the channel's lattice and spin–orbit shift and the glass's ε∞, which are VASP's.", "check_against_measurements": {"summary": "This method failed its check, against internal photoemission from one group on 12 channels and photoemission from seven groups on silicon. Between channels, a change in the insulator's conduction edge over the channel's valence edge was 0.68 eV off (root mean square), where 0.5 was allowed and predicting no change gives 0.70. A change of insulator was 0.69 eV off for electrons, against 0.64, and 0.87 for holes, against 0.92. Without silica, both were about twice as far off as predicting no change. Against internal photoemission, the conduction edges of insulators other than silica lay 0.5 eV too low on silicon, on average, and 0.5 eV too high on germanium. Barriers for holes were 0.7 eV too high on average, and Al₂O₃'s and HfO₂'s on silicon 0.9 to 2.3 eV too high. Nine of the alloy channels weren't compared, SiGe among them. The channel's gap, which the barrier for electrons subtracts, is unchecked, as are the density, the permittivity and the bonds.", "properties": {}}, "caveats": ["The potential feels no long-range field, and it sets where the ions near the interface end up, and so the interface's dipole. Melting eight pairs again in r²SCAN moved their mean barriers by up to 0.7 eV, and the standard errors leave that out.", "A stack has a gap if r²SCAN gives it over 0.3 eV at its one k-point. The others are averaged in, and the mean is unsound if they are the majority.", "By our own rule, a cell is partly crystallised if its cations' strongest Bragg peak is over half a perfect crystal's. Glassy ones have 0.15 to 0.4 of it, and some lie between.", "The hybrid's gaps of these glasses can miss those of real films by about 2 eV either way. Silica's is 9.9 eV against a measured 8.9 (Afanas'ev and Stesmans, 2000)."], "this_stack": {"electron_barrier_ev": 2.628, "hole_barrier_ev": 2.414, "r2scan_gap_at_one_k_point_ev": 0.968}, "mean_of_all_stacks": {"electron_barrier_ev": 2.415, "hole_barrier_ev": 2.627, "percent_with_a_gap": 100.0}, "partly_crystallised": false, "strongest_bragg_peak_of_the_cations": 0.175, "mean_atom_of_the_channel_faces": {"bonds_to_insulator_anions": 2.0, "bonds_to_insulator_cations": 0.125, "bonds_along_the_face": 0.0, "share_with_under_four_bonds": 0.0}, "largest_force_left_ev_angstrom": 0.059, "quench_ps": 14.1, "structure_from_learned_potential": {"lattice_angstrom": [[11.361, 0.0, 0.0], [0.0, 11.361, 0.0], [0.0, 0.0, 32.433]], "sites_fractional": [["Ge", 0.9853, 0.9967, 0.438], ["Ge", 0.2797, 0.2695, 0.4295], ["Ge", 0.0232, 0.5083, 0.4258], ["Ge", 0.2301, 0.737, 0.442], ["Ge", 0.5209, 0.0128, 0.4374], ["Ge", 0.7281, 0.228, 0.4429], ["Ge", 0.5082, 0.4841, 0.4381], ["Ge", 0.777, 0.783, 0.4379], ["Ge", 0.1398, 0.3766, 0.3852], ["Ge", 0.3842, 0.1188, 0.392], ["Ge", 0.1256, 0.8784, 0.3965], ["Ge", 0.385, 0.6319, 0.3994], ["Ge", 0.6363, 0.3701, 0.3939], ["Ge", 0.873, 0.1324, 0.3957], ["Ge", 0.6335, 0.8801, 0.3934], ["Ge", 0.8738, 0.6322, 0.3943], ["Ge", 0.0004, 0.25, 0.35], ["Ge", 0.2508, 0.9988, 0.3512], ["Ge", 0.0025, 0.7534, 0.3508], ["Ge", 0.2645, 0.5123, 0.349], ["Ge", 0.5042, 0.2514, 0.3499], ["Ge", 0.7544, 0.006, 0.35], ["Ge", 0.504, 0.7535, 0.3523], ["Ge", 0.7535, 0.5019, 0.351], ["Ge", 0.125, 0.125, 0.3065], ["Ge", 0.375, 0.375, 0.3065], ["Ge", 0.125, 0.625, 0.3065], ["Ge", 0.375, 0.875, 0.3065], ["Ge", 0.625, 0.125, 0.3065], ["Ge", 0.875, 0.375, 0.3065], ["Ge", 0.625, 0.625, 0.3065], ["Ge", 0.875, 0.875, 0.3065], ["Ge", 0.0, 0.0, 0.2627], ["Ge", 0.25, 0.25, 0.2627], ["Ge", 0.0, 0.5, 0.2627], ["Ge", 0.25, 0.75, 0.2627], ["Ge", 0.5, 0.0, 0.2627], ["Ge", 0.75, 0.25, 0.2627], ["Ge", 0.5, 0.5, 0.2627], ["Ge", 0.75, 0.75, 0.2627], ["Ge", 0.125, 0.375, 0.2189], ["Ge", 0.375, 0.125, 0.2189], ["Ge", 0.125, 0.875, 0.2189], ["Ge", 0.375, 0.625, 0.2189], ["Ge", 0.625, 0.375, 0.2189], ["Ge", 0.875, 0.125, 0.2189], ["Ge", 0.625, 0.875, 0.2189], ["Ge", 0.875, 0.625, 0.2189], ["Ge", 0.0, 0.25, 0.1751], ["Ge", 0.25, 0.0, 0.1751], ["Ge", 0.0, 0.75, 0.1751], ["Ge", 0.25, 0.5, 0.1751], ["Ge", 0.5, 0.25, 0.1751], ["Ge", 0.75, 0.0, 0.1751], ["Ge", 0.5, 0.75, 0.1751], ["Ge", 0.75, 0.5, 0.1751], ["Ge", 0.125, 0.125, 0.1314], ["Ge", 0.375, 0.375, 0.1314], ["Ge", 0.125, 0.625, 0.1314], ["Ge", 0.375, 0.875, 0.1314], ["Ge", 0.625, 0.125, 0.1314], ["Ge", 0.875, 0.375, 0.1314], ["Ge", 0.625, 0.625, 0.1314], ["Ge", 0.875, 0.875, 0.1314], ["Ge", 0.0075, 0.0015, 0.0873], ["Ge", 0.255, 0.2452, 0.0867], ["Ge", 0.0053, 0.4993, 0.0884], ["Ge", 0.2576, 0.745, 0.086], ["Ge", 0.5048, 0.9998, 0.0871], ["Ge", 0.7537, 0.2486, 0.0855], ["Ge", 0.511, 0.4985, 0.086], ["Ge", 0.7465, 0.7511, 0.0887], ["Ge", 0.1383, 0.3809, 0.0453], ["Ge", 0.3922, 0.1299, 0.042], ["Ge", 0.1417, 0.8835, 0.0437], ["Ge", 0.3983, 0.6321, 0.0418], ["Ge", 0.6425, 0.382, 0.039], ["Ge", 0.8931, 0.1339, 0.0432], ["Ge", 0.6382, 0.885, 0.0436], ["Ge", 0.8806, 0.6323, 0.0487], ["Ge", 0.0037, 0.277, 0.9998], ["Ge", 0.2893, 0.9837, 0.9983], ["Ge", 0.9897, 0.7749, 0.0084], ["Ge", 0.2929, 0.478, 0.0047], ["Ge", 0.5067, 0.266, 0.9959], ["Ge", 0.7887, 0.9896, 0.0016], ["Ge", 0.5102, 0.7783, 0.9961], ["Ge", 0.7985, 0.4937, 0.998], ["O", 0.3224, 0.3023, 0.8969], ["Mg", 0.6283, 0.4592, 0.6871], ["Mg", 0.3923, 0.8346, 0.5183], ["O", 0.7219, 0.243, 0.5762], ["Mg", 0.9943, 0.8182, 0.6055], ["O", 0.0397, 0.6822, 0.9705], ["O", 0.3821, 0.3585, 0.9828], ["Mg", 0.7236, 0.6967, 0.734], ["Mg", 0.2077, 0.1721, 0.7455], ["O", 0.4101, 0.9497, 0.5681], ["O", 0.3087, 0.6667, 0.6762], ["Mg", 0.4382, 0.9828, 0.6356], ["Mg", 0.9889, 0.6498, 0.7698], ["Mg", 0.5711, 0.8208, 0.58], ["O", 0.7714, 0.2802, 0.4913], ["O", 0.2794, 0.4216, 0.6688], ["O", 0.9995, 0.8995, 0.6569], ["O", 0.6228, 0.1818, 0.7334], ["O", 0.2516, 0.5037, 0.7527], ["Mg", 0.7751, 0.3362, 0.625], ["Mg", 0.1335, 0.972, 0.9022], ["O", 0.111, 0.3822, 0.8341], ["Mg", 0.1138, 0.1922, 0.5108], ["O", 0.792, 0.5119, 0.5331], ["O", 0.0251, 0.5449, 0.9024], ["O", 0.0233, 0.5714, 0.703], ["Mg", 0.329, 0.9402, 0.7149], ["Mg", 0.5962, 0.8321, 0.8895], ["Mg", 0.848, 0.1562, 0.7732], ["O", 0.1129, 0.1571, 0.6503], ["Mg", 0.027, 0.8142, 0.8536], ["Mg", 0.9429, 0.4401, 0.5231], ["O", 0.1199, 0.6862, 0.8145], ["O", 0.7099, 0.7097, 0.5733], ["O", 0.7801, 0.5009, 0.6208], ["Mg", 0.8606, 0.8732, 0.7693], ["O", 0.9423, 0.1694, 0.825], ["Mg", 0.6335, 0.5714, 0.6056], ["O", 0.0257, 0.0618, 0.4851], ["Mg", 0.8906, 0.4324, 0.9096], ["O", 0.7604, 0.8594, 0.7145], ["O", 0.17, 0.0795, 0.5572], ["O", 0.6179, 0.2283, 0.8617], ["Mg", 0.4633, 0.6332, 0.8629], ["O", 0.7539, 0.0419, 0.9534], ["O", 0.1756, 0.011, 0.729], ["Mg", 0.4221, 0.5591, 0.5493], ["O", 0.8149, 0.6913, 0.7877], ["O", 0.5523, 0.7114, 0.7377], ["Mg", 0.8676, 0.9709, 0.685], ["Mg", 0.7541, 0.0655, 0.5948], ["O", 0.496, 0.7107, 0.5376], ["Mg", 0.0038, 0.2163, 0.6907], ["O", 0.5596, 0.4901, 0.4895], ["O", 0.6201, 0.466, 0.8027], ["Mg", 0.2052, 0.4641, 0.5762], ["O", 0.0023, 0.2873, 0.544], ["O", 0.735, 0.0435, 0.6529], ["Mg", 0.8867, 0.5367, 0.6653], ["Mg", 0.3461, 0.0274, 0.8252], ["Mg", 0.0195, 0.9813, 0.5395], ["O", 0.2389, 0.7739, 0.4952], ["Mg", 0.121, 0.4136, 0.7756], ["O", 0.5329, 0.8314, 0.6388], ["Mg", 0.8547, 0.0159, 0.8411], ["O", 0.5587, 0.218, 0.9484], ["O", 0.0037, 0.7993, 0.7403], ["O", 0.2806, 0.5931, 0.8781], ["O", 0.4254, 0.8095, 0.8815], ["Mg", 0.1611, 0.6431, 0.928], ["O", 0.1588, 0.8097, 0.584], ["O", 0.0707, 0.5511, 0.5435], ["O", 0.2433, 0.1577, 0.8034], ["O", 0.7048, 0.9664, 0.8771], ["O", 0.4949, 0.9735, 0.7968], ["O", 0.4023, 0.3649, 0.4451], ["Mg", 0.9816, 0.1704, 0.9003], ["Mg", 0.917, 0.4031, 0.7306], ["O", 0.2061, 0.9287, 0.8366], ["Mg", 0.1634, 0.4949, 0.4952], ["Mg", 0.3282, 0.1736, 0.5741], ["Mg", 0.5139, 0.5603, 0.7704], ["O", 0.848, 0.2704, 0.9033], ["O", 0.1434, 0.7996, 0.9015], ["Mg", 0.4968, 0.181, 0.6898], ["Mg", 0.266, 0.7692, 0.8594], ["O", 0.549, 0.4482, 0.5727], ["Mg", 0.6465, 0.405, 0.8579], ["Mg", 0.6261, 0.3269, 0.7659], ["Mg", 0.8547, 0.6107, 0.5817], ["Mg", 0.9987, 0.7411, 0.6852], ["O", 0.6211, 0.1192, 0.4598], ["Mg", 0.9302, 0.3468, 0.8256], ["Mg", 0.4783, 0.7123, 0.6829], ["O", 0.9455, 0.6725, 0.63], ["O", 0.5407, 0.5735, 0.6545], ["O", 0.6283, 0.2987, 0.6565], ["Mg", 0.8341, 0.9158, 0.9168], ["Mg", 0.2231, 0.2005, 0.9307], ["O", 0.515, 0.4249, 0.7311], ["Mg", 0.3805, 0.5306, 0.6429], ["O", 0.2538, 0.03, 0.9468], ["Mg", 0.7813, 0.8373, 0.5352], ["Mg", 0.2645, 0.2562, 0.653], ["O", 0.882, 0.8894, 0.4562], ["Mg", 0.6523, 0.6268, 0.519], ["O", 0.278, 0.9249, 0.6478], ["O", 0.7496, 0.0175, 0.791], ["Mg", 0.1251, 0.5419, 0.8538], ["O", 0.667, 0.9603, 0.5564], ["O", 0.5234, 0.4849, 0.897], ["O", 0.9064, 0.3894, 0.9801], ["Mg", 0.5469, 0.2768, 0.599], ["Mg", 0.6725, 0.3835, 0.5323], ["O", 0.2993, 0.8175, 0.7561], ["Mg", 0.4731, 0.224, 0.8944], ["O", 0.963, 0.999, 0.8923], ["O", 0.9152, 0.0748, 0.5731], ["O", 0.9636, 0.4849, 0.782], ["Mg", 0.1034, 0.7214, 0.5366], ["O", 0.3036, 0.4617, 0.523], ["Mg", 0.2658, 0.6584, 0.7786], ["Mg", 0.5942, 0.0562, 0.842], ["Mg", 0.8553, 0.2022, 0.538], ["Mg", 0.5302, 0.0487, 0.5321], ["Mg", 0.748, 0.1935, 0.6911], ["Mg", 0.6312, 0.5978, 0.9223], ["O", 0.8034, 0.3245, 0.7707], ["Mg", 0.9249, 0.6615, 0.927], ["O", 0.2613, 0.5361, 0.9572], ["Mg", 0.7869, 0.5008, 0.7886], ["Mg", 0.7883, 0.6632, 0.8478], ["Mg", 0.1315, 0.9973, 0.6715], ["O", 0.144, 0.1403, 0.8817], ["O", 0.4632, 0.9578, 0.4832], ["O", 0.6345, 0.6805, 0.8695], ["Mg", 0.1329, 0.8819, 0.7711], ["O", 0.4945, 0.9943, 0.6994], ["O", 0.7853, 0.554, 0.9465], ["O", 0.3088, 0.5941, 0.5941], ["O", 0.4384, 0.0633, 0.8765], ["O", 0.8779, 0.7666, 0.8845], ["O", 0.8811, 0.3289, 0.6733], ["O", 0.7216, 0.7488, 0.4858], ["O", 0.0791, 0.2952, 0.7358], ["O", 0.8833, 0.8686, 0.9807], ["O", 0.5862, 0.7447, 0.9509], ["Mg", 0.3528, 0.3864, 0.7229], ["O", 0.423, 0.1621, 0.6273], ["Mg", 0.6379, 0.9149, 0.6759], ["O", 0.2483, 0.2417, 0.4815], ["O", 0.4037, 0.8865, 0.9764], ["Mg", 0.7098, 0.1756, 0.9151], ["Mg", 0.6063, 0.024, 0.7547], ["Mg", 0.073, 0.1957, 0.5929], ["O", 0.9524, 0.8205, 0.5456], ["Mg", 0.2662, 0.7409, 0.6251], ["O", 0.2225, 0.299, 0.592], ["O", 0.3382, 0.22, 0.7099], ["Mg", 0.3556, 0.4637, 0.9124], ["O", 0.132, 0.6113, 0.4499], ["Mg", 0.0918, 0.0718, 0.8265], ["Mg", 0.3944, 0.3284, 0.5064], ["O", 0.8138, 0.4783, 0.8536], ["O", 0.4698, 0.2121, 0.542], ["Mg", 0.2451, 0.9517, 0.5872], ["Mg", 0.1919, 0.5461, 0.6968], ["Mg", 0.387, 0.9444, 0.9151], ["O", 0.7712, 0.5352, 0.715], ["O", 0.9826, 0.9288, 0.8091], ["O", 0.0686, 0.2195, 0.9559], ["Mg", 0.4606, 0.8073, 0.7803], ["O", 0.8892, 0.1118, 0.7165], ["O", 0.4161, 0.6587, 0.8066], ["Mg", 0.2224, 0.265, 0.8495], ["O", 0.0187, 0.4202, 0.47]]}, "structure_after_r2scan": {"lattice_angstrom": [[11.361, 0.0, 0.0], [0.0, 11.361, 0.0], [0.0, 0.0, 32.433]], "sites_fractional": [["Ge", 0.9731, 0.9881, 0.437], ["Ge", 0.266, 0.2653, 0.4295], ["Ge", 0.0104, 0.5039, 0.4238], ["Ge", 0.215, 0.7306, 0.4411], ["Ge", 0.51, 0.0093, 0.437], ["Ge", 0.7164, 0.2255, 0.4421], ["Ge", 0.4925, 0.476, 0.4378], ["Ge", 0.7637, 0.7767, 0.4379], ["Ge", 0.1311, 0.3748, 0.3847], ["Ge", 0.3741, 0.117, 0.3924], ["Ge", 0.1172, 0.875, 0.396], ["Ge", 0.3764, 0.63, 0.4007], ["Ge", 0.6255, 0.3689, 0.3938], ["Ge", 0.8655, 0.1292, 0.3962], ["Ge", 0.625, 0.8779, 0.3932], ["Ge", 0.8637, 0.6296, 0.3939], ["Ge", 0.9951, 0.245, 0.3494], ["Ge", 0.246, 0.9948, 0.3504], ["Ge", 0.9968, 0.749, 0.3503], ["Ge", 0.2603, 0.5091, 0.3492], ["Ge", 0.4982, 0.2473, 0.3496], ["Ge", 0.7498, 0.0024, 0.3497], ["Ge", 0.4989, 0.7491, 0.3519], ["Ge", 0.7477, 0.4972, 0.3502], ["Ge", 0.125, 0.125, 0.3065], ["Ge", 0.375, 0.375, 0.3065], ["Ge", 0.125, 0.625, 0.3065], ["Ge", 0.375, 0.875, 0.3065], ["Ge", 0.625, 0.125, 0.3065], ["Ge", 0.875, 0.375, 0.3065], ["Ge", 0.625, 0.625, 0.3065], ["Ge", 0.875, 0.875, 0.3065], ["Ge", 0.0, 0.0, 0.2627], ["Ge", 0.25, 0.25, 0.2627], ["Ge", 0.0, 0.5, 0.2627], ["Ge", 0.25, 0.75, 0.2627], ["Ge", 0.5, 0.0, 0.2627], ["Ge", 0.75, 0.25, 0.2627], ["Ge", 0.5, 0.5, 0.2627], ["Ge", 0.75, 0.75, 0.2627], ["Ge", 0.125, 0.375, 0.2189], ["Ge", 0.375, 0.125, 0.2189], ["Ge", 0.125, 0.875, 0.2189], ["Ge", 0.375, 0.625, 0.2189], ["Ge", 0.625, 0.375, 0.2189], ["Ge", 0.875, 0.125, 0.2189], ["Ge", 0.625, 0.875, 0.2189], ["Ge", 0.875, 0.625, 0.2189], ["Ge", 0.0, 0.25, 0.1751], ["Ge", 0.25, 0.0, 0.1751], ["Ge", 0.0, 0.75, 0.1751], ["Ge", 0.25, 0.5, 0.1751], ["Ge", 0.5, 0.25, 0.1751], ["Ge", 0.75, 0.0, 0.1751], ["Ge", 0.5, 0.75, 0.1751], ["Ge", 0.75, 0.5, 0.1751], ["Ge", 0.125, 0.125, 0.1314], ["Ge", 0.375, 0.375, 0.1314], ["Ge", 0.125, 0.625, 0.1314], ["Ge", 0.375, 0.875, 0.1314], ["Ge", 0.625, 0.125, 0.1314], ["Ge", 0.875, 0.375, 0.1314], ["Ge", 0.625, 0.625, 0.1314], ["Ge", 0.875, 0.875, 0.1314], ["Ge", 0.0041, 0.0029, 0.0877], ["Ge", 0.2506, 0.247, 0.0873], ["Ge", 0.0018, 0.5001, 0.0888], ["Ge", 0.2532, 0.7473, 0.0868], ["Ge", 0.4999, 0.0017, 0.0877], ["Ge", 0.7496, 0.25, 0.0864], ["Ge", 0.5069, 0.5002, 0.0863], ["Ge", 0.7428, 0.7519, 0.0896], ["Ge", 0.1283, 0.3772, 0.0453], ["Ge", 0.3807, 0.1271, 0.0422], ["Ge", 0.1306, 0.8783, 0.0438], ["Ge", 0.388, 0.6308, 0.0426], ["Ge", 0.6319, 0.3774, 0.0395], ["Ge", 0.8827, 0.1303, 0.044], ["Ge", 0.628, 0.8812, 0.0447], ["Ge", 0.8715, 0.6289, 0.0496], ["Ge", 0.9898, 0.2734, 0.0009], ["Ge", 0.2757, 0.98, 0.9994], ["Ge", 0.9773, 0.7696, 0.0088], ["Ge", 0.2805, 0.4783, 0.006], ["Ge", 0.4912, 0.2636, 0.9969], ["Ge", 0.7754, 0.9855, 0.0034], ["Ge", 0.4975, 0.7765, 0.9974], ["Ge", 0.7853, 0.4908, 0.9998], ["O", 0.2965, 0.2928, 0.8979], ["Mg", 0.5971, 0.4479, 0.6873], ["Mg", 0.3719, 0.8284, 0.5165], ["O", 0.6964, 0.2351, 0.5763], ["Mg", 0.968, 0.8071, 0.6053], ["O", 0.0187, 0.6731, 0.971], ["O", 0.3723, 0.3621, 0.985], ["Mg", 0.6915, 0.6874, 0.735], ["Mg", 0.1784, 0.1612, 0.7455], ["O", 0.385, 0.9382, 0.5673], ["O", 0.2785, 0.6581, 0.6761], ["Mg", 0.4093, 0.9731, 0.6358], ["Mg", 0.9575, 0.6388, 0.769], ["Mg", 0.5435, 0.8118, 0.5799], ["O", 0.7536, 0.277, 0.4912], ["O", 0.2472, 0.4125, 0.6689], ["O", 0.9693, 0.8898, 0.6568], ["O", 0.593, 0.1696, 0.734], ["O", 0.2217, 0.4942, 0.7529], ["Mg", 0.7458, 0.3269, 0.6258], ["Mg", 0.1063, 0.9608, 0.9021], ["O", 0.0825, 0.3714, 0.8341], ["Mg", 0.0927, 0.1836, 0.5102], ["O", 0.7704, 0.504, 0.5337], ["O", 0.0009, 0.5337, 0.9035], ["O", 0.9931, 0.5634, 0.704], ["Mg", 0.2971, 0.927, 0.7137], ["Mg", 0.5697, 0.823, 0.8895], ["Mg", 0.8164, 0.1456, 0.7746], ["O", 0.0818, 0.1498, 0.6501], ["Mg", 0.0012, 0.803, 0.8531], ["Mg", 0.9203, 0.4325, 0.5212], ["O", 0.0886, 0.6751, 0.8146], ["O", 0.6828, 0.7006, 0.5736], ["O", 0.7486, 0.4918, 0.6223], ["Mg", 0.8295, 0.8634, 0.7703], ["O", 0.9119, 0.1602, 0.8275], ["Mg", 0.6029, 0.5617, 0.606], ["O", 0.0092, 0.0514, 0.4846], ["Mg", 0.8646, 0.4234, 0.9097], ["O", 0.7251, 0.8528, 0.7166], ["O", 0.1451, 0.0707, 0.5572], ["O", 0.5931, 0.2182, 0.863], ["Mg", 0.4374, 0.6232, 0.8633], ["O", 0.73, 0.031, 0.9556], ["O", 0.1449, 0.001, 0.7278], ["Mg", 0.3973, 0.553, 0.5492], ["O", 0.7844, 0.6817, 0.7882], ["O", 0.5203, 0.6994, 0.738], ["Mg", 0.8373, 0.9591, 0.6862], ["Mg", 0.7294, 0.0564, 0.595], ["O", 0.4726, 0.7027, 0.5359], ["Mg", 0.9725, 0.2044, 0.6914], ["O", 0.5456, 0.4847, 0.4885], ["O", 0.5884, 0.4554, 0.8036], ["Mg", 0.1808, 0.4555, 0.5748], ["O", 0.9794, 0.2794, 0.5424], ["O", 0.7058, 0.0319, 0.653], ["Mg", 0.856, 0.528, 0.6666], ["Mg", 0.3178, 0.0167, 0.8251], ["Mg", 0.994, 0.9731, 0.5391], ["O", 0.2185, 0.7679, 0.4942], ["Mg", 0.0908, 0.4037, 0.7754], ["O", 0.503, 0.8201, 0.6386], ["Mg", 0.827, 0.0049, 0.8424], ["O", 0.5344, 0.2094, 0.9493], ["O", 0.9697, 0.7904, 0.74], ["O", 0.2528, 0.5819, 0.8786], ["O", 0.3985, 0.797, 0.8841], ["Mg", 0.1387, 0.6318, 0.9279], ["O", 0.1321, 0.7997, 0.5836], ["O", 0.0502, 0.5423, 0.5414], ["O", 0.215, 0.1468, 0.8037], ["O", 0.6767, 0.9597, 0.8796], ["O", 0.4665, 0.9603, 0.7973], ["O", 0.3913, 0.3545, 0.4461], ["Mg", 0.9534, 0.1622, 0.8992], ["Mg", 0.885, 0.3902, 0.7313], ["O", 0.1782, 0.9189, 0.8388], ["Mg", 0.1432, 0.4871, 0.4938], ["Mg", 0.3014, 0.1648, 0.5745], ["Mg", 0.4812, 0.5487, 0.7707], ["O", 0.8215, 0.2609, 0.909], ["O", 0.1155, 0.7883, 0.9023], ["Mg", 0.4659, 0.17, 0.6903], ["Mg", 0.2399, 0.7588, 0.8602], ["O", 0.523, 0.4391, 0.5715], ["Mg", 0.619, 0.3946, 0.8585], ["Mg", 0.5953, 0.3158, 0.7661], ["Mg", 0.8249, 0.5997, 0.5829], ["Mg", 0.972, 0.7317, 0.6849], ["O", 0.6104, 0.1159, 0.4583], ["Mg", 0.9007, 0.3379, 0.8244], ["Mg", 0.4491, 0.701, 0.6827], ["O", 0.9179, 0.6619, 0.6302], ["O", 0.5092, 0.5615, 0.6547], ["O", 0.5986, 0.2874, 0.6567], ["Mg", 0.8077, 0.9055, 0.918], ["Mg", 0.1977, 0.1881, 0.9303], ["O", 0.484, 0.4135, 0.7314], ["Mg", 0.3489, 0.5209, 0.643], ["O", 0.2315, 0.0204, 0.9483], ["Mg", 0.7561, 0.8288, 0.5365], ["Mg", 0.2341, 0.2473, 0.6528], ["O", 0.8719, 0.8797, 0.455], ["Mg", 0.6308, 0.6204, 0.5186], ["O", 0.2488, 0.9158, 0.647], ["O", 0.718, 0.0085, 0.7936], ["Mg", 0.0968, 0.5313, 0.8537], ["O", 0.6418, 0.9514, 0.557], ["O", 0.4981, 0.4762, 0.8985], ["O", 0.8936, 0.388, 0.9832], ["Mg", 0.5196, 0.2673, 0.5991], ["Mg", 0.6504, 0.3771, 0.5322], ["O", 0.2668, 0.8077, 0.7564], ["Mg", 0.4475, 0.2136, 0.8949], ["O", 0.9352, 0.9899, 0.8936], ["O", 0.8898, 0.0677, 0.5725], ["O", 0.9327, 0.4745, 0.7821], ["Mg", 0.0785, 0.7128, 0.5359], ["O", 0.2826, 0.4543, 0.5219], ["Mg", 0.2345, 0.6487, 0.7791], ["Mg", 0.57, 0.0463, 0.8413], ["Mg", 0.8308, 0.1964, 0.5383], ["Mg", 0.5052, 0.0395, 0.5333], ["Mg", 0.717, 0.1808, 0.6911], ["Mg", 0.6082, 0.5888, 0.9231], ["O", 0.7723, 0.3134, 0.7725], ["Mg", 0.9038, 0.6537, 0.9273], ["O", 0.2454, 0.5347, 0.9587], ["Mg", 0.7549, 0.4915, 0.7883], ["Mg", 0.7614, 0.6533, 0.8483], ["Mg", 0.1018, 0.9892, 0.67], ["O", 0.1168, 0.1307, 0.8822], ["O", 0.4496, 0.9521, 0.4823], ["O", 0.6084, 0.6709, 0.8705], ["Mg", 0.1003, 0.873, 0.7694], ["O", 0.4634, 0.9829, 0.6994], ["O", 0.7636, 0.5464, 0.9485], ["O", 0.2832, 0.5857, 0.5936], ["O", 0.411, 0.0541, 0.8767], ["O", 0.8509, 0.7573, 0.8853], ["O", 0.8501, 0.3175, 0.6743], ["O", 0.7046, 0.7424, 0.4854], ["O", 0.0471, 0.2823, 0.7371], ["O", 0.8696, 0.865, 0.9832], ["O", 0.5703, 0.7381, 0.9524], ["Mg", 0.3219, 0.3765, 0.7226], ["O", 0.3937, 0.1516, 0.6276], ["Mg", 0.6072, 0.9048, 0.6758], ["O", 0.2276, 0.2354, 0.4807], ["O", 0.3898, 0.8837, 0.9781], ["Mg", 0.684, 0.1623, 0.9158], ["Mg", 0.5783, 0.0103, 0.7547], ["Mg", 0.046, 0.1875, 0.5923], ["O", 0.927, 0.8125, 0.5455], ["Mg", 0.24, 0.7323, 0.6246], ["O", 0.1964, 0.2908, 0.5914], ["O", 0.3073, 0.2106, 0.7098], ["Mg", 0.3302, 0.4549, 0.9127], ["O", 0.1207, 0.6033, 0.448], ["Mg", 0.0633, 0.0621, 0.8267], ["Mg", 0.3728, 0.3194, 0.5072], ["O", 0.7852, 0.4681, 0.8548], ["O", 0.4441, 0.2014, 0.5427], ["Mg", 0.2196, 0.9407, 0.5859], ["Mg", 0.1613, 0.5381, 0.6969], ["Mg", 0.3614, 0.9351, 0.9152], ["O", 0.7393, 0.5245, 0.7166], ["O", 0.954, 0.9197, 0.8096], ["O", 0.0478, 0.2132, 0.9567], ["Mg", 0.4288, 0.7967, 0.7795], ["O", 0.8577, 0.1001, 0.7178], ["O", 0.3851, 0.6497, 0.8075], ["Mg", 0.1951, 0.2553, 0.8496], ["O", 0.9984, 0.4167, 0.4679]]}, "definitions": "The barrier for holes is the channel's valence edge less the insulator's, and that for electrons is the insulator's conduction edge less the channel's. By our own rule, the glass's valence edge passes over one filled level for every 20 anions, which in oxides usually puts it 0.2 to 0.7 eV under the highest, and with nitrogen can put it further. Its conduction edge passes over up to as many empty levels that are spread over fewer than ten atoms.", "run_times": ["r²SCAN and HSE06 on the channel's crystal in our DFT code (8 atoms): 44 s on 16 vCPUs (Intel Xeon).", "melt, quench and vibrations of the glass with PET-MAD, 6 runs (132 atoms): 2,167 to 2,276 s each on 4 vCPUs (AMD EPYC).", "r²SCAN relaxation of the glass in our DFT code, 6 runs (132 atoms): 111 to 925 s each on 16 vCPUs (AMD EPYC, Intel Xeon).", "levels of the glass in our DFT code, once with HSE06 and twice with dielectric-dependent PBE0, 6 runs (132 atoms): 323 to 548 s each on 16 vCPUs (AMD EPYC).", "melt and quench of the insulator on the channel with PET-MAD, 10 runs (264 atoms): 1,335 to 1,858 s each on 16 vCPUs (AMD EPYC).", "r²SCAN relaxation of the stack in our DFT code, 10 runs (264 atoms): 199 to 702 s each on 16 vCPUs (AMD EPYC, Intel Xeon)."]}